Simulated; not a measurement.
{"formula": "BiMn2O5", "space_group": "Pbam", "property": "a calculation that gave no result", "of": {"calculation": "magnetocrystalline anisotropy", "settings": {"functional": "r2SCAN", "self-consistent": false}}, "method": {"name": "magnetocrystalline anisotropy, for the crystal as relaxed in r²SCAN+U (U = 1.7 eV on Mn)", "program": "dft"}, "notes": ["The remaining notes are on the crystal's structure and ground state.", "In our tests on oxides, the gap in r²SCAN with a U missed measured ones by 0.5 eV on average, and was about as often too wide as too narrow.", "r²SCAN+U can choose the wrong magnetic order, or give one to a crystal that really has none."], "caution": "The crystal's structure or ground state is in some doubt; see the notes after the results.", "structure": {"cell": {"a": 7.562, "b": 8.555, "c": 5.785}, "sites": [["Bi", "4g", 0.158, 0.3348, 0], ["Mn", "4e", 0, 0, 0.259], ["Mn", "4h", 0.0927, 0.6503, 0.5], ["O", "4f", 0, 0.5, 0.2859], ["O", "4g", 0.1543, 0.0561, 0], ["O", "4h", 0.1448, 0.0727, 0.5], ["O", "8i", 0.1128, 0.8004, 0.2531]], "relaxed_in": "r²SCAN+U (U = 1.7 eV on Mn)", "starting_structure": "a measured one from the Crystallography Open Database"}, "ground_state": {"method": "r²SCAN+U", "program": "dft", "energy_above_hull_meV_per_atom": 0, "magnetic_order": "antiferromagnetic"}, "notes_on_the_results": {"notes": ["The anisotropy is not settled, since the spins' response to spin–orbit coupling comes out unstable. An unstable response may be the method's fault, or the calculated collinear order may be no minimum.", "The remaining notes are on the crystal's structure and ground state.", "An atom of Mn has a shortest bond of 1.88 Å, against 1.73 in the starting structure. So it may have ended in a higher spin state than the real crystal's, and then the structure, moments and gap aren't the real one's."]}, "run_times": {"this_calculation": ["r²SCAN single point with force-theorem magnetic anisotropy, stopped by an error, 3 runs (64 atoms, 18 k-points, spin-polarised): 8.1 to 10 min each on 16 vCPUs (AMD EPYC), summing to 26 min."]}}